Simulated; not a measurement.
{"formula": "GaS", "space_group": "R-3m", "property": "point defect", "of": {"defect": "Se on S's site"}, "method": {"name": "r²SCAN+rVV10 supercell at one k-point, searched from several starting structures in PBEsol, corrected for its size, and set against HSE06's band edges", "program": "VASP 6.6.1, with our DFT code for the band edges and the permittivity, and pydefect 0.10.1 for the correction", "known_error": "This sort of defect wasn't checked systematically, but donors' levels deeper than 0.1 eV were 0.4 eV from measured ones on average, and anion vacancies' 0.6 eV; formation energies were 0.5 eV off for Schottky and Frenkel pairs, nearly all in halides, and a like calculation of neutral oxygen vacancies was 0.8 eV off."}, "notes": ["Charges from +2 to −2 were calculated, in a supercell of 48 atoms whose images lie 10.8 Å apart. There, at one mean-value k-point, away from Γ, VASP relaxed 13 defect structures with PBEsol, and then, with r²SCAN+rVV10, the best at each charge that the defect held. A relaxation stops, often at its first step in the second functional, once it is predicted to gain under 4 meV more in the first or 8 meV in the second, and that gain is counted. One that runs out of steps may have up to 50 meV left. The size correction (after Kumagai and Oba) uses a static permittivity of 5.4 to 9.5 by axis.", "An electron that might trap itself beside it wasn't sought. Only the nearest neighbours are listed, so longer bonds may be left out. HSE06 often makes so wide a gap too narrow, by a few tenths of an eV or, in the widest, by over 2 eV, so levels may lie further from one edge or both than is given, and one just inside the true gap may be missed. The edges' error also passes into the formation energies of charged states, and of those with a shallow or localised carrier.", "The remaining notes are on the crystal's structure and ground state.", "A real form can lie above another if it is made at high pressure or temperature. DFT can also misrank two forms, as r²SCAN puts rutile above anatase, and hcp Co above bcc.", "The gap in r²SCAN+rVV10 is typically 20 to 30% too narrow, by our tests."], "values": {"host_band_gap_eV": 2.42, "stable_charges": [0], "transition_levels": [], "formation_energy_with_fermi_level_at_valence_band_top_eV": {"0": 0.1, "-2": 5.23}, "formation_energy_with_fermi_level_in_mid_gap_eV": 0.1, "growth_for_these_energies": {"favours_the_defect": "most", "chemical_potentials_from_elements_at_0_K_eV": {"Se": -0.78, "S": -0.96}, "in_equilibrium_with": ["solid GaSe from the Materials Project"]}}, "structure": {"cell": {"a": 3.588, "c": 23.256}, "sites": [["Ga", "6c", 0, 0, 0.0523], ["S", "6c", 0, 0, 0.2351]], "relaxed_in": "r²SCAN+rVV10", "starting_structure": "a calculated one from the Materials Project"}, "ground_state": {"method": "r²SCAN+rVV10", "program": "our DFT code", "energy_above_hull_meV_per_atom": 6, "magnetic_order": "none"}, "notes_on_the_results": {"notes": ["Aligned by the mean electrostatic potential, HSE06's valence-band top lies 0.29 eV below r²SCAN+rVV10's, and its conduction-band bottom 0.18 eV above r²SCAN+rVV10's, whose gap is 1.95 eV with the supercell's settings. Unless it is said below, a deep level stays put while those edges move, so its depth changes by that edge's shift.", "The defect is neutral at every Fermi level, with no level in the gap. No negative state was found to be stable in the gap (though the crossing (0/−2) lies only 0.15 eV inside the conduction band).", "At a charge of 0, it has 3 Ga at 2.43 Å, where S had 3 Ga at 2.33 Å.", "At a charge of −2 it or the atoms near it can rearrange, but the best such structure that was found misses being stable by 0.30 eV where it comes nearest: it has 2 Ga at 2.37 Å, where S had 3 Ga at 2.33 Å (of which 1 Ga is now 3.06 Å away), and one Ga atom has moved 0.8 Å away from the defect's site.", "The remaining notes are on the crystal's structure and ground state.", "The crystal lies 6 meV per atom above another structure of this formula, a measured one (COD 9008966) in space group P6_3/mmc."]}, "run_times": {"this_property": ["Our DFT code, r²SCAN single point, 2 runs (4 atoms): 3 s (100 k-points) and 9 s (512 k-points) on 4 vCPUs (Intel Xeon).", "Our DFT code, r²SCAN single point with band energies, 3 runs (4 atoms): from 3 s (100 k-points, bands at 25 k-points) to 5 s (100 k-points, bands at 94 k-points) on 4 vCPUs, summing to 11 s.", "Our DFT code, HSE06 single point with band energies (4 atoms, 100 k-points, bands at 2 k-points): 8 s on 16 vCPUs (AMD EPYC).", "Our DFT code, r²SCAN DFPT Γ-point phonons, permittivity and Born charges with their ground state (4 atoms, 242 k-points, 512-point k-mesh for the density and further k-points of its own for the field's response): 44 s on 4 vCPUs (Intel Xeon 6975P-C).", "pydefect, finite-size charge corrections, 13 runs: 2 to 4 s each on 4 vCPUs (AMD EPYC), summing to 39 s.", "Its runs, timed or not, include those on the perfect crystal, and any on an element, but not those behind its hull of competing phases."]}}